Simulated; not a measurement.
{"formula": "C8H7O9Tb", "space_group": "P-1", "property": "infrared spectrum", "method": {"name": "r²SCAN+rVV10, from the harmonic vibrations at Γ and the Born charges, with the response to a field in r²SCAN", "program": "our DFT code", "known_error": "In our tests of r²SCAN on 200 measured infrared and Raman lines of 41 crystals, half of the frequencies were within 1.6% and nine in ten within 7%, soft ones worst, but no intensity was compared with a measurement; none of those tests used our PAW files with 4f in the core."}, "notes": ["By symmetry, the optical modes are 75Ag, seen in Raman spectra alone; and 72Au, seen in infrared spectra alone.", "Only a few kinds of bond are examined in naming a mode's motion, so it may also stretch others.", "The lines are at their harmonic, transverse frequencies. Stability away from Γ wasn't calculated. Intensities are areas, averaged over directions and for a mole of the formula as it's written. A relative one has the largest as 100, and is null where symmetry forbids the line. Only the main shares of the kinetic energy are given.", "The remaining notes are on the crystal's structure and ground state.", "Tb is calculated as trivalent, with its 4f electrons held in the core, so their moment and levels are left out. Its PAW file is pslibrary's, regenerated with an added f projector that was set by agreement with VASP.", "Tb's filled 4f level can really lie above the anions' bands, and narrow the gap greatly.", "The gap in r²SCAN+rVV10 is usually too narrow, unless a real 4f level lies inside it."], "caution": "Some of these results are doubtful; see the notes after them.", "structure": {"cell": {"a": 6.96, "b": 7.861, "c": 9.117, "alpha": 68.09, "beta": 86.18, "gamma": 83.62}, "sites": [["Tb", "2i", 0.2426, 0.0097, 0.3667], ["H", "2i", 0.0481, 0.6767, 0.2424], ["H", "2i", 0.2366, 0.7005, 0.0349], ["H", "2i", 0.2553, 0.4669, 0.8983], ["H", "2i", 0.3278, 0.0824, 0.8646], ["H", "2i", 0.3628, 0.4377, 0.581], ["H", "2i", 0.4165, 0.3533, 0.1753], ["H", "2i", 0.5703, 0.2254, 0.2878], ["C", "2i", 0.035, 0.2014, 1.0016], ["C", "2i", 0.0805, 0.2912, 0.828], ["C", "2i", 0.1162, 0.6499, 0.6915], ["C", "2i", 0.202, 0.4591, 0.7909], ["C", "2i", 0.2291, 0.1196, 0.6408], ["C", "2i", 0.2533, 0.1928, 0.7672], ["C", "2i", 0.3605, 0.3704, 0.7098], ["C", "2i", 0.4365, 0.6662, 0.2326], ["O", "2i", 0.0601, 0.3048, 0.2949], ["O", "2i", 0.0677, 0.0841, 0.6105], ["O", "2i", 0.1405, 0.777, 0.9458], ["O", "2i", 0.165, 0.1141, 0.0931], ["O", "2i", 0.2384, 0.7524, 0.601], ["O", "2i", 0.3236, 0.7754, 0.2766], ["O", "2i", 0.38, 0.0982, 0.5609], ["O", "2i", 0.3903, 0.5942, 0.1389], ["O", "2i", 0.4632, 0.2231, 0.2242]], "relaxed_in": "r²SCAN+rVV10", "starting_structure": "a measured one from the Crystallography Open Database"}, "values": {"infrared_active_lines": 72, "strongest_line_cm-1": 2356, "its_intensity_km_per_mol": 4318, "total_intensity_km_per_mol": 17929, "highest_polar_longitudinal_frequency_cm-1": 3527, "lines": [{"frequency_cm-1": 53, "symmetry": "Ag", "relative_intensity": null, "raman_active": true, "kinetic_energy": "O 60%, Tb 23%, C 15%"}, {"frequency_cm-1": 81, "symmetry": "Ag", "relative_intensity": null, "raman_active": true, "kinetic_energy": "O 45%, Tb 41%"}, {"frequency_cm-1": 86, "symmetry": "Ag", "relative_intensity": null, "raman_active": true, "kinetic_energy": "Tb 46%, O 32%, C 20%"}, {"frequency_cm-1": 99, "symmetry": "Ag", "relative_intensity": null, "raman_active": true, "kinetic_energy": "O 68%, C 22%"}, {"frequency_cm-1": 101, "symmetry": "Au", "relative_intensity": 0, "raman_active": false, "kinetic_energy": "O 80%, C 16%", "motion": "bends C₈H₅O₈ groups"}, {"frequency_cm-1": 113, "symmetry": "Au", "relative_intensity": 0, "raman_active": false, "kinetic_energy": "O 79%", "motion": "bends C₈H₅O₈ groups"}, {"frequency_cm-1": 114, "symmetry": "Ag", "relative_intensity": null, "raman_active": true, "kinetic_energy": "Tb 52%, O 36%"}, {"frequency_cm-1": 118, "symmetry": "Ag", "relative_intensity": null, "raman_active": true, "kinetic_energy": "O 54%, Tb 26%, C 18%"}, {"frequency_cm-1": 128, "symmetry": "Au", "relative_intensity": 3, "raman_active": false, "kinetic_energy": "Tb 50%, O 31%, C 17%"}, {"frequency_cm-1": 134, "symmetry": "Ag", "relative_intensity": null, "raman_active": true, "kinetic_energy": "O 61%, Tb 23%"}, {"frequency_cm-1": 141, "symmetry": "Au", "relative_intensity": 1, "raman_active": false, "kinetic_energy": "O 67%, Tb 17%"}, {"frequency_cm-1": 146, "symmetry": "Ag", "relative_intensity": null, "raman_active": true, "kinetic_energy": "O 70%, Tb 16%"}, {"frequency_cm-1": 147, "symmetry": "Au", "relative_intensity": 0, "raman_active": false, "kinetic_energy": "O 76%, C 16%", "motion": "bends C₈H₅O₈ groups"}, {"frequency_cm-1": 154, "symmetry": "Ag", "relative_intensity": null, "raman_active": true, "kinetic_energy": "O 75%, C 18%"}, {"frequency_cm-1": 156, "symmetry": "Au", "relative_intensity": 0, "raman_active": false, "kinetic_energy": "O 79%"}, {"frequency_cm-1": 159, "symmetry": "Ag", "relative_intensity": null, "raman_active": true, "kinetic_energy": "O 69%, C 16%"}, {"frequency_cm-1": 168, "symmetry": "Ag", "relative_intensity": null, "raman_active": true, "kinetic_energy": "O 76%, C 18%"}, {"frequency_cm-1": 170, "symmetry": "Au", "relative_intensity": 1, "raman_active": false, "kinetic_energy": "O 68%, C 18%", "motion": "bends C₈H₅O₈ groups"}, {"frequency_cm-1": 175, "symmetry": "Au", "relative_intensity": 2, "raman_active": false, "kinetic_energy": "O 64%, Tb 19%"}, {"frequency_cm-1": 186, "symmetry": "Ag", "relative_intensity": null, "raman_active": true, "kinetic_energy": "O 62%, C 25%"}, {"frequency_cm-1": 195, "symmetry": "Au", "relative_intensity": 0, "raman_active": false, "kinetic_energy": "O 76%", "motion": "bends C₈H₅O₈ groups"}, {"frequency_cm-1": 199, "symmetry": "Au", "relative_intensity": 0, "raman_active": false, "kinetic_energy": "O 85%"}, {"frequency_cm-1": 201, "symmetry": "Ag", "relative_intensity": null, "raman_active": true, "kinetic_energy": "O 74%, C 16%"}, {"frequency_cm-1": 207, "symmetry": "Ag", "relative_intensity": null, "raman_active": true, "kinetic_energy": "O 85%"}, {"frequency_cm-1": 210, "symmetry": "Au", "relative_intensity": 2, "raman_active": false, "kinetic_energy": "O 75%, C 20%", "motion": "bends C₈H₅O₈ groups"}, {"frequency_cm-1": 218, "symmetry": "Ag", "relative_intensity": null, "raman_active": true, "kinetic_energy": "O 66%, C 24%", "motion": "bends C₈H₅O₈ groups"}, {"frequency_cm-1": 222, "symmetry": "Au", "relative_intensity": 2, "raman_active": false, "kinetic_energy": "O 63%, Tb 18%, C 17%"}, {"frequency_cm-1": 225, "symmetry": "Ag", "relative_intensity": null, "raman_active": true, "kinetic_energy": "O 88%", "motion": "bends C₈H₅O₈ groups"}, {"frequency_cm-1": 227, "symmetry": "Au", "relative_intensity": 2, "raman_active": false, "kinetic_energy": "O 69%, C 20%", "motion": "bends C₈H₅O₈ groups"}, {"frequency_cm-1": 236, "symmetry": "Au", "relative_intensity": 0, "raman_active": false, "kinetic_energy": "O 74%, C 22%", "motion": "bends C₈H₅O₈ groups"}, {"frequency_cm-1": 241, "symmetry": "Ag", "relative_intensity": null, "raman_active": true, "kinetic_energy": "O 75%, C 17%", "motion": "bends C₈H₅O₈ groups"}, {"frequency_cm-1": 255, "symmetry": "Au", "relative_intensity": 0, "raman_active": false, "kinetic_energy": "O 77%, C 20%", "motion": "bends C₈H₅O₈ groups"}, {"frequency_cm-1": 260, "symmetry": "Ag", "relative_intensity": null, "raman_active": true, "kinetic_energy": "O 84%", "motion": "bends C₈H₅O₈ groups"}, {"frequency_cm-1": 271, "symmetry": "Au", "relative_intensity": 2, "raman_active": false, "kinetic_energy": "O 71%, C 23%", "motion": "bends C₈H₅O₈ groups"}, {"frequency_cm-1": 275, "symmetry": "Ag", "relative_intensity": null, "raman_active": true, "kinetic_energy": "O 67%, C 25%", "motion": "bends C₈H₅O₈ groups"}, {"frequency_cm-1": 286, "symmetry": "Ag", "relative_intensity": null, "raman_active": true, "kinetic_energy": "O 83%"}, {"frequency_cm-1": 288, "symmetry": "Au", "relative_intensity": 0, "raman_active": false, "kinetic_energy": "O 71%, C 21%", "motion": "bends C₈H₅O₈ groups"}, {"frequency_cm-1": 296, "symmetry": "Au", "relative_intensity": 0, "raman_active": false, "kinetic_energy": "O 75%, C 19%", "motion": "bends C₈H₅O₈ groups"}, {"frequency_cm-1": 296, "symmetry": "Ag", "relative_intensity": null, "raman_active": true, "kinetic_energy": "O 58%, C 35%", "motion": "bends C₈H₅O₈ groups"}, {"frequency_cm-1": 321, "symmetry": "Au", "relative_intensity": 0, "raman_active": false, "kinetic_energy": "O 60%, C 32%", "motion": "bends C₈H₅O₈ groups"}, {"frequency_cm-1": 328, "symmetry": "Ag", "relative_intensity": null, "raman_active": true, "kinetic_energy": "O 57%, C 35%", "motion": "bends C₈H₅O₈ groups"}, {"frequency_cm-1": 341, "symmetry": "Ag", "relative_intensity": null, "raman_active": true, "kinetic_energy": "O 52%, C 40%", "motion": "bends C₈H₅O₈ groups"}, {"frequency_cm-1": 343, "symmetry": "Au", "relative_intensity": 1, "raman_active": false, "kinetic_energy": "O 58%, C 34%", "motion": "bends C₈H₅O₈ groups"}, {"frequency_cm-1": 364, "symmetry": "Ag", "relative_intensity": null, "raman_active": true, "kinetic_energy": "O 83%", "motion": "shifts H₂O groups"}, {"frequency_cm-1": 367, "symmetry": "Au", "relative_intensity": 1, "raman_active": false, "kinetic_energy": "O 74%, C 18%", "motion": "bends C₈H₅O₈ groups"}, {"frequency_cm-1": 381, "symmetry": "Au", "relative_intensity": 1, "raman_active": false, "kinetic_energy": "O 75%", "motion": "stretches Tb–O"}, {"frequency_cm-1": 390, "symmetry": "Ag", "relative_intensity": null, "raman_active": true, "kinetic_energy": "O 76%, C 18%", "motion": "bends C₈H₅O₈ groups"}, {"frequency_cm-1": 427, "symmetry": "Au", "relative_intensity": 0, "raman_active": false, "kinetic_energy": "O 72%, C 23%", "motion": "bends C₈H₅O₈ groups"}, {"frequency_cm-1": 430, "symmetry": "Ag", "relative_intensity": null, "raman_active": true, "kinetic_energy": "O 67%, C 26%", "motion": "bends C₈H₅O₈ groups"}, {"frequency_cm-1": 453, "symmetry": "Ag", "relative_intensity": null, "raman_active": true, "kinetic_energy": "O 71%, C 26%", "motion": "bends C₈H₅O₈ groups"}, {"frequency_cm-1": 460, "symmetry": "Au", "relative_intensity": 0, "raman_active": false, "kinetic_energy": "O 69%, C 28%", "motion": "bends C₈H₅O₈ groups"}, {"frequency_cm-1": 503, "symmetry": "Au", "relative_intensity": 3, "raman_active": false, "kinetic_energy": "O 53%, C 42%", "motion": "bends C₈H₅O₈ groups"}, {"frequency_cm-1": 507, "symmetry": "Ag", "relative_intensity": null, "raman_active": true, "kinetic_energy": "O 43%, C 33%, H 23%", "motion": "bends C₈H₅O₈ groups"}, {"frequency_cm-1": 516, "symmetry": "Au", "relative_intensity": 3, "raman_active": false, "kinetic_energy": "H 87%", "motion": "turns H₂O groups"}, {"frequency_cm-1": 516, "symmetry": "Ag", "relative_intensity": null, "raman_active": true, "kinetic_energy": "H 74%", "motion": "turns H₂O groups"}, {"frequency_cm-1": 552, "symmetry": "Au", "relative_intensity": 0, "raman_active": false, "kinetic_energy": "O 42%, C 42%, H 16%", "motion": "bends C₈H₅O₈ groups"}, {"frequency_cm-1": 554, "symmetry": "Ag", "relative_intensity": null, "raman_active": true, "kinetic_energy": "O 45%, C 45%", "motion": "bends C₈H₅O₈ groups"}, {"frequency_cm-1": 573, "symmetry": "Au", "relative_intensity": 0, "raman_active": false, "kinetic_energy": "C 48%, O 42%", "motion": "bends C₈H₅O₈ groups"}, {"frequency_cm-1": 581, "symmetry": "Ag", "relative_intensity": null, "raman_active": true, "kinetic_energy": "C 47%, O 43%", "motion": "bends C₈H₅O₈ groups"}, {"frequency_cm-1": 636, "symmetry": "Ag", "relative_intensity": null, "raman_active": true, "kinetic_energy": "C 44%, O 42%", "motion": "bends C₈H₅O₈ groups"}, {"frequency_cm-1": 642, "symmetry": "Au", "relative_intensity": 5, "raman_active": false, "kinetic_energy": "C 43%, O 43%", "motion": "bends C₈H₅O₈ groups"}, {"frequency_cm-1": 669, "symmetry": "Ag", "relative_intensity": null, "raman_active": true, "kinetic_energy": "C 50%, O 35%", "motion": "bends C₈H₅O₈ groups"}, {"frequency_cm-1": 671, "symmetry": "Au", "relative_intensity": 1, "raman_active": false, "kinetic_energy": "C 48%, O 37%, H 16%", "motion": "bends C₈H₅O₈ groups"}, {"frequency_cm-1": 677, "symmetry": "Au", "relative_intensity": 4, "raman_active": false, "kinetic_energy": "H 90%", "motion": "turns H₂O groups"}, {"frequency_cm-1": 690, "symmetry": "Ag", "relative_intensity": null, "raman_active": true, "kinetic_energy": "O 45%, C 32%, H 23%", "motion": "bends C₈H₅O₈ groups"}, {"frequency_cm-1": 693, "symmetry": "Au", "relative_intensity": 4, "raman_active": false, "kinetic_energy": "O 53%, C 38%", "motion": "bends C₈H₅O₈ groups"}, {"frequency_cm-1": 694, "symmetry": "Ag", "relative_intensity": null, "raman_active": true, "kinetic_energy": "H 77%", "motion": "turns H₂O groups"}, {"frequency_cm-1": 748, "symmetry": "Au", "relative_intensity": 3, "raman_active": false, "kinetic_energy": "H 40%, C 37%, O 23%", "motion": "bends C₈H₅O₈ groups"}, {"frequency_cm-1": 756, "symmetry": "Ag", "relative_intensity": null, "raman_active": true, "kinetic_energy": "C 48%, H 28%, O 25%", "motion": "bends C₈H₅O₈ groups"}, {"frequency_cm-1": 756, "symmetry": "Au", "relative_intensity": 0, "raman_active": false, "kinetic_energy": "C 67%, H 18%, O 15%", "motion": "bends C₈H₅O₈ groups"}, {"frequency_cm-1": 761, "symmetry": "Ag", "relative_intensity": null, "raman_active": true, "kinetic_energy": "C 65%, H 21%", "motion": "bends C₈H₅O₈ groups"}, {"frequency_cm-1": 770, "symmetry": "Ag", "relative_intensity": null, "raman_active": true, "kinetic_energy": "C 42%, O 33%, H 25%", "motion": "bends C₈H₅O₈ groups"}, {"frequency_cm-1": 772, "symmetry": "Au", "relative_intensity": 2, "raman_active": false, "kinetic_energy": "C 54%, O 34%", "motion": "bends C₈H₅O₈ groups"}, {"frequency_cm-1": 776, "symmetry": "Au", "relative_intensity": 4, "raman_active": false, "kinetic_energy": "H 44%, C 35%, O 21%"}, {"frequency_cm-1": 780, "symmetry": "Ag", "relative_intensity": null, "raman_active": true, "kinetic_energy": "H 39%, C 36%, O 25%", "motion": "bends C₈H₅O₈ groups"}, {"frequency_cm-1": 783, "symmetry": "Au", "relative_intensity": 1, "raman_active": false, "kinetic_energy": "C 61%, H 22%, O 17%", "motion": "bends C₈H₅O₈ groups"}, {"frequency_cm-1": 790, "symmetry": "Ag", "relative_intensity": null, "raman_active": true, "kinetic_energy": "C 64%, H 21%", "motion": "bends C₈H₅O₈ groups"}, {"frequency_cm-1": 812, "symmetry": "Ag", "relative_intensity": null, "raman_active": true, "kinetic_energy": "O 52%, C 46%", "motion": "bends C₈H₅O₈ groups"}, {"frequency_cm-1": 813, "symmetry": "Au", "relative_intensity": 0, "raman_active": false, "kinetic_energy": "O 52%, C 45%", "motion": "bends C₈H₅O₈ groups"}, {"frequency_cm-1": 944, "symmetry": "Ag", "relative_intensity": null, "raman_active": true, "kinetic_energy": "C 51%, O 39%", "motion": "stretches C–C"}, {"frequency_cm-1": 946, "symmetry": "Au", "relative_intensity": 1, "raman_active": false, "kinetic_energy": "C 52%, O 38%", "motion": "stretches C–C"}, {"frequency_cm-1": 959, "symmetry": "Au", "relative_intensity": 0, "raman_active": false, "kinetic_energy": "C 61%, O 35%", "motion": "stretches C–C"}, {"frequency_cm-1": 960, "symmetry": "Ag", "relative_intensity": null, "raman_active": true, "kinetic_energy": "C 62%, O 34%", "motion": "stretches C–C"}, {"frequency_cm-1": 1007, "symmetry": "Au", "relative_intensity": 0, "raman_active": false, "kinetic_energy": "C 58%, O 28%", "motion": "stretches C–C antisymmetrically"}, {"frequency_cm-1": 1009, "symmetry": "Ag", "relative_intensity": null, "raman_active": true, "kinetic_energy": "C 59%, O 26%", "motion": "stretches C–C antisymmetrically"}, {"frequency_cm-1": 1022, "symmetry": "Au", "relative_intensity": 0, "raman_active": false, "kinetic_energy": "C 69%, H 16%", "motion": "stretches C–C antisymmetrically"}, {"frequency_cm-1": 1023, "symmetry": "Ag", "relative_intensity": null, "raman_active": true, "kinetic_energy": "C 68%, O 16%, H 16%", "motion": "stretches C–C antisymmetrically"}, {"frequency_cm-1": 1032, "symmetry": "Au", "relative_intensity": 0, "raman_active": false, "kinetic_energy": "C 68%, O 17%, H 15%", "motion": "stretches C–C"}, {"frequency_cm-1": 1032, "symmetry": "Ag", "relative_intensity": null, "raman_active": true, "kinetic_energy": "C 69%, O 16%, H 15%", "motion": "stretches C–C"}, {"frequency_cm-1": 1050, "symmetry": "Au", "relative_intensity": 0, "raman_active": false, "kinetic_energy": "C 72%, H 21%", "motion": "stretches C–C antisymmetrically"}, {"frequency_cm-1": 1050, "symmetry": "Ag", "relative_intensity": null, "raman_active": true, "kinetic_energy": "C 70%, H 22%", "motion": "stretches C–C antisymmetrically"}, {"frequency_cm-1": 1090, "symmetry": "Ag", "relative_intensity": null, "raman_active": true, "kinetic_energy": "C 64%, H 32%", "motion": "stretches C–C"}, {"frequency_cm-1": 1090, "symmetry": "Au", "relative_intensity": 2, "raman_active": false, "kinetic_energy": "C 64%, H 31%", "motion": "stretches C–C"}, {"frequency_cm-1": 1105, "symmetry": "Au", "relative_intensity": 0, "raman_active": false, "kinetic_energy": "C 61%, H 34%", "motion": "stretches C–C"}, {"frequency_cm-1": 1105, "symmetry": "Ag", "relative_intensity": null, "raman_active": true, "kinetic_energy": "C 60%, H 35%", "motion": "stretches C–C"}, {"frequency_cm-1": 1136, "symmetry": "Au", "relative_intensity": 0, "raman_active": false, "kinetic_energy": "H 69%, C 30%", "motion": "bends C₈H₅O₈ groups"}, {"frequency_cm-1": 1137, "symmetry": "Ag", "relative_intensity": null, "raman_active": true, "kinetic_energy": "H 68%, C 31%", "motion": "bends C₈H₅O₈ groups"}, {"frequency_cm-1": 1161, "symmetry": "Ag", "relative_intensity": null, "raman_active": true, "kinetic_energy": "H 76%, C 22%", "motion": "bends C₈H₅O₈ groups"}, {"frequency_cm-1": 1165, "symmetry": "Au", "relative_intensity": 0, "raman_active": false, "kinetic_energy": "H 72%, C 26%", "motion": "bends C₈H₅O₈ groups"}, {"frequency_cm-1": 1180, "symmetry": "Au", "relative_intensity": 0, "raman_active": false, "kinetic_energy": "H 75%, C 23%", "motion": "bends C₈H₅O₈ groups"}, {"frequency_cm-1": 1183, "symmetry": "Ag", "relative_intensity": null, "raman_active": true, "kinetic_energy": "H 73%, C 26%", "motion": "bends C₈H₅O₈ groups"}, {"frequency_cm-1": 1190, "symmetry": "Ag", "relative_intensity": null, "raman_active": true, "kinetic_energy": "H 80%, C 16%", "motion": "bends C₈H₅O₈ groups"}, {"frequency_cm-1": 1191, "symmetry": "Au", "relative_intensity": 2, "raman_active": false, "kinetic_energy": "H 87%", "motion": "bends C₈H₅O₈ groups"}, {"frequency_cm-1": 1198, "symmetry": "Au", "relative_intensity": 0, "raman_active": false, "kinetic_energy": "H 83%, C 16%", "motion": "bends C₈H₅O₈ groups"}, {"frequency_cm-1": 1203, "symmetry": "Ag", "relative_intensity": null, "raman_active": true, "kinetic_energy": "H 87%", "motion": "bends C₈H₅O₈ groups"}, {"frequency_cm-1": 1246, "symmetry": "Au", "relative_intensity": 1, "raman_active": false, "kinetic_energy": "H 68%, C 24%", "motion": "bends C₈H₅O₈ groups"}, {"frequency_cm-1": 1252, "symmetry": "Ag", "relative_intensity": null, "raman_active": true, "kinetic_energy": "H 70%, C 24%", "motion": "bends C₈H₅O₈ groups"}, {"frequency_cm-1": 1283, "symmetry": "Ag", "relative_intensity": null, "raman_active": true, "kinetic_energy": "H 66%, C 30%", "motion": "bends C₈H₅O₈ groups"}, {"frequency_cm-1": 1284, "symmetry": "Au", "relative_intensity": 0, "raman_active": false, "kinetic_energy": "H 67%, C 29%", "motion": "bends C₈H₅O₈ groups"}, {"frequency_cm-1": 1306, "symmetry": "Au", "relative_intensity": 5, "raman_active": false, "kinetic_energy": "H 49%, C 38%"}, {"frequency_cm-1": 1308, "symmetry": "Ag", "relative_intensity": null, "raman_active": true, "kinetic_energy": "H 45%, C 39%, O 15%"}, {"frequency_cm-1": 1343, "symmetry": "Ag", "relative_intensity": null, "raman_active": true, "kinetic_energy": "C 45%, H 44%"}, {"frequency_cm-1": 1344, "symmetry": "Au", "relative_intensity": 0, "raman_active": false, "kinetic_energy": "C 44%, H 43%"}, {"frequency_cm-1": 1393, "symmetry": "Ag", "relative_intensity": null, "raman_active": true, "kinetic_energy": "H 70%, C 16%", "motion": "bends C₈H₅O₈ groups"}, {"frequency_cm-1": 1396, "symmetry": "Au", "relative_intensity": 22, "raman_active": false, "kinetic_energy": "H 48%, C 33%, O 19%"}, {"frequency_cm-1": 1403, "symmetry": "Ag", "relative_intensity": null, "raman_active": true, "kinetic_energy": "C 64%, O 33%", "motion": "stretches C–O symmetrically"}, {"frequency_cm-1": 1408, "symmetry": "Au", "relative_intensity": 26, "raman_active": false, "kinetic_energy": "C 52%, O 25%, H 24%", "motion": "stretches C–O"}, {"frequency_cm-1": 1412, "symmetry": "Au", "relative_intensity": 9, "raman_active": false, "kinetic_energy": "C 56%, O 25%, H 19%", "motion": "stretches C–O symmetrically"}, {"frequency_cm-1": 1412, "symmetry": "Ag", "relative_intensity": null, "raman_active": true, "kinetic_energy": "C 57%, O 22%, H 21%", "motion": "stretches C–O"}, {"frequency_cm-1": 1441, "symmetry": "Au", "relative_intensity": 10, "raman_active": false, "kinetic_energy": "C 65%, O 30%", "motion": "stretches C–O symmetrically"}, {"frequency_cm-1": 1445, "symmetry": "Ag", "relative_intensity": null, "raman_active": true, "kinetic_energy": "C 65%, O 30%", "motion": "stretches C–O symmetrically"}, {"frequency_cm-1": 1483, "symmetry": "Au", "relative_intensity": 7, "raman_active": false, "kinetic_energy": "C 69%, O 25%", "motion": "stretches C–O"}, {"frequency_cm-1": 1488, "symmetry": "Ag", "relative_intensity": null, "raman_active": true, "kinetic_energy": "C 69%, O 26%", "motion": "stretches C–O symmetrically"}, {"frequency_cm-1": 1546, "symmetry": "Au", "relative_intensity": 21, "raman_active": false, "kinetic_energy": "C 70%, O 28%", "motion": "stretches C–O antisymmetrically"}, {"frequency_cm-1": 1559, "symmetry": "Ag", "relative_intensity": null, "raman_active": true, "kinetic_energy": "C 65%, O 28%", "motion": "stretches C–O antisymmetrically"}, {"frequency_cm-1": 1575, "symmetry": "Au", "relative_intensity": 46, "raman_active": false, "kinetic_energy": "C 64%, O 26%", "motion": "stretches C–O antisymmetrically"}, {"frequency_cm-1": 1582, "symmetry": "Ag", "relative_intensity": null, "raman_active": true, "kinetic_energy": "C 62%, O 27%", "motion": "stretches C–O antisymmetrically"}, {"frequency_cm-1": 1594, "symmetry": "Ag", "relative_intensity": null, "raman_active": true, "kinetic_energy": "C 69%, O 28%", "motion": "stretches C–O antisymmetrically"}, {"frequency_cm-1": 1599, "symmetry": "Au", "relative_intensity": 28, "raman_active": false, "kinetic_energy": "C 66%, O 28%", "motion": "stretches C–O antisymmetrically"}, {"frequency_cm-1": 1674, "symmetry": "Ag", "relative_intensity": null, "raman_active": true, "kinetic_energy": "H 73%, C 15%", "motion": "bends H₂O groups"}, {"frequency_cm-1": 1682, "symmetry": "Au", "relative_intensity": 4, "raman_active": false, "kinetic_energy": "H 85%", "motion": "bends H₂O groups"}, {"frequency_cm-1": 1696, "symmetry": "Ag", "relative_intensity": null, "raman_active": true, "kinetic_energy": "C 52%, H 25%, O 23%", "motion": "stretches C–O"}, {"frequency_cm-1": 1707, "symmetry": "Au", "relative_intensity": 19, "raman_active": false, "kinetic_energy": "C 62%, O 26%", "motion": "stretches C–O"}, {"frequency_cm-1": 2356, "symmetry": "Ag", "relative_intensity": null, "raman_active": true, "kinetic_energy": "H 88%", "motion": "stretches O–H"}, {"frequency_cm-1": 2356, "symmetry": "Au", "relative_intensity": 100, "raman_active": false, "kinetic_energy": "H 88%", "motion": "stretches O–H"}, {"frequency_cm-1": 3043, "symmetry": "Ag", "relative_intensity": null, "raman_active": true, "kinetic_energy": "H 93%", "motion": "stretches C–H"}, {"frequency_cm-1": 3043, "symmetry": "Au", "relative_intensity": 0, "raman_active": false, "kinetic_energy": "H 93%", "motion": "stretches C–H"}, {"frequency_cm-1": 3048, "symmetry": "Ag", "relative_intensity": null, "raman_active": true, "kinetic_energy": "H 93%", "motion": "stretches C–H"}, {"frequency_cm-1": 3049, "symmetry": "Au", "relative_intensity": 0, "raman_active": false, "kinetic_energy": "H 92%", "motion": "stretches C–H"}, {"frequency_cm-1": 3062, "symmetry": "Ag", "relative_intensity": null, "raman_active": true, "kinetic_energy": "H 92%", "motion": "stretches C–H"}, {"frequency_cm-1": 3062, "symmetry": "Au", "relative_intensity": 0, "raman_active": false, "kinetic_energy": "H 92%", "motion": "stretches C–H"}, {"frequency_cm-1": 3130, "symmetry": "Ag", "relative_intensity": null, "raman_active": true, "kinetic_energy": "H 92%", "motion": "stretches C–H"}, {"frequency_cm-1": 3131, "symmetry": "Au", "relative_intensity": 0, "raman_active": false, "kinetic_energy": "H 92%", "motion": "stretches C–H"}, {"frequency_cm-1": 3454, "symmetry": "Ag", "relative_intensity": null, "raman_active": true, "kinetic_energy": "H 94%", "motion": "stretches O–H"}, {"frequency_cm-1": 3456, "symmetry": "Au", "relative_intensity": 28, "raman_active": false, "kinetic_energy": "H 94%", "motion": "stretches O–H"}, {"frequency_cm-1": 3513, "symmetry": "Ag", "relative_intensity": null, "raman_active": true, "kinetic_energy": "H 94%", "motion": "stretches O–H"}, {"frequency_cm-1": 3514, "symmetry": "Au", "relative_intensity": 25, "raman_active": false, "kinetic_energy": "H 94%", "motion": "stretches O–H"}]}, "ground_state": {"method": "r²SCAN+rVV10", "program": "our DFT code", "energy_above_hull_meV_per_atom": 125, "magnetic_order_without_4f_moments": "none"}, "notes_on_the_results": {"notes": ["The Born charges, as means over directions and each element's atoms, are 4.18 for Tb, 0.37 for H, 0.82 for C and −1.48 for O. A line's dipole needn't follow from the mean Born charges, since their principal values run from −0.04 to 2.26 for H, from −0.58 to 2.93 for C and from −3.13 to −0.44 for O.", "A proton lies in a short hydrogen bond, which harmonic vibrations describe poorly."]}, "run_times": {"this_property": ["Our DFT code, r²SCAN+rVV10 finite-difference Γ-point phonons with their ground state (50 atoms, 24 k-points): 3.3 h on 16 vCPUs (Intel Xeon).", "Our DFT code, r²SCAN DFPT permittivity and Born charges with their ground state (50 atoms, 24 k-points): 4.2 min on 16 vCPUs (Intel Xeon).", "Together these used 54 vCPU-hours."]}}